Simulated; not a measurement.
{"formula": "AgAlTe2", "space_group": "Pmn2_1", "property": "relaxed structure and formation energy", "method": {"name": "r²SCAN+rVV10", "program": "dft", "known_error": "On compounds with a large volume per atom in our tests, it missed measured formation enthalpies by 0.06 eV per atom and volumes by 1.7% on average. Its competing phases and elements may have used any of our builds. Put on one zero, their energies agreed within 0.13 meV per atom in nine of ten, but about one magnetic run in fifty ended in another state."}, "notes": ["A learned potential took the relaxation's first steps, and DFT finished it. No distortion of lower symmetry was looked for, except any that an order of spins or orbitals brings, so the crystal may be unstable against one.", "The values with spin–orbit coupling rest on a further run, with no atom moved. All the others leave it out.", "The hull is built from a list of measured and predicted phases of these elements, in the same method. Most of those were relaxed by a learned potential and then loosely by DFT, which in a few left the potential's cell as it was.", "In our tests the cohesive energies of 22 transition metals missed by 0.4 eV per atom on average, and a compound carries its elements' errors in proportion.", "A label such as Te1 counts that element's sites, in the structure's order.", "The formation energy is relative to fcc Ag, fcc Al and trigonal Te.", "r²SCAN+rVV10 puts Cu's and Ag's filled d levels too high, so such a compound's gap is typically 0.6 to 1.1 eV too narrow, and can close."], "caution": "Some of these results are doubtful; see the notes after them.", "values": {"formation_energy_eV_per_atom": -0.315, "energy_above_hull_meV_per_atom": 82, "cohesive_energy_eV_per_atom": 3.3, "band_gap_eV": 0.34, "gap_is_direct": false, "least_direct_gap_eV": 0.46, "density_g_per_cm3": 5.31, "volume_Å3_per_atom": 30.5, "magnetic_order": "none", "formation_energy_with_spin_orbit_eV_per_atom": -0.306, "band_gap_with_spin_orbit_eV": 0.35, "least_direct_gap_with_spin_orbit_eV": 0.42, "dimensions_of_bonding": 3, "is_polar": true, "nearest_neighbours_Å": {"Al–Te": 2.51, "Ag–Te": 2.73}, "neighbours": {"Ag": "4 Te (2 at 2.73, 1 at 2.78 and 1 at 2.81 Å) [AgTe₄ tetrahedron, angles 107 to 114°]", "Al": "4 Te (1 at 2.51, 1 at 2.67 and 2 at 2.72 Å) [AlTe₄ tetrahedron, angles 107 to 115°]", "Te1": "3 Al (1 at 2.67 and 2 at 2.72 Å) and 1 Ag at 2.81 Å", "Te2": "1 Al at 2.51 Å and 3 Ag (2 at 2.73 and 1 at 2.78 Å)"}, "lowest_mixture_of_other_formulas": [{"formula": "AgAl5Te8", "space_group": "C2", "share_of_atoms": 0.7, "formation_energy_eV_per_atom": -0.488, "structure_is_by_analogy": true}, {"formula": "Ag2Te", "space_group": "P2_1/c", "share_of_atoms": 0.3, "formation_energy_eV_per_atom": -0.081, "structure_is_from": "the Materials Project"}], "energy_above_that_mixture_meV_per_atom": 50}, "measured": ["Measured on AgAlTe2 (I-42d): band gap 2.3 eV.", "Measured on AgAlTe2 (I-42d): band gap 2.35 eV.", "Measured on AgAlTe2 (chalcopyrite, I-42d): band gap 2.35 eV.", "Measured on AgAlTe2 (I-42d): band gap 2.27 eV.", "Measured on AgAlTe2 (chalcopyrite, I-42d): band gap 2.2 eV.", "Measured on AlAgTe2 (I-42d): volume 29.31 Å³/atom (diffraction)."], "structure": {"cell": {"a": 4.399, "b": 8.867, "c": 6.255}, "sites": [["Ag", "2a", 0, 0.1382, 0], ["Al", "2a", 0, 0.6304, 0.0398], ["Te", "2a", 0, 0.3835, 0.2838], ["Te", "2a", 0, 0.8753, 0.2414]], "relaxed_in": "r²SCAN+rVV10", "before_relaxation": {"source": "a calculated one from the Alexandria database", "space_group": "Pmn2_1", "cell": {"a": 4.478, "b": 8.973, "c": 6.336}, "sites": [["Ag", "2a", 0, 0.1358, 0], ["Al", "2a", 0, 0.6286, 0.0443], ["Te", "2a", 0, 0.382, 0.2881], ["Te", "2a", 0, 0.8741, 0.2454]]}}, "notes_on_the_results": {"notes": ["With a gap as narrow as this crystal's, r²SCAN+rVV10 can put the wrong valley lowest, as it does in Ge.", "Through its 4 Te, Ag shares corners with 6 Ag (Ag–Te–Ag 107 to 111°) and 6 Al. Through its 4 Te, Al shares corners with 6 Ag and 6 Al (Al–Te–Al 108 to 112°).", "The crystal lies 82 meV per atom above another structure of this formula, a measured one (COD 1509169) in space group I-42d. That structure has a formation energy of −0.398 eV per atom and 30.2 Å³ per atom, and is listed with 8 atoms in its primitive cell. On its own mesh of k-points, that structure's gap is 1.7 eV in r²SCAN+rVV10.", "No moments survive from a start with parallel spins.", "The band gap is indirect, from the zone-boundary point k = (0, 0.5, 0) to Γ. The least direct gap lies at Γ. Here k is in the reciprocal axes of the conventional cell.", "Spin–orbit coupling changes the gap by at most a third, and on average narrows the direct gaps by under a third of the least one, so the bands are taken not to be inverted by it."]}, "run_times": {"relaxation_and_ground_state": ["The learned potential PET-MAD, first guess at the structure, which DFT may not use (8 atoms): 12 s on 4 vCPUs (AMD EPYC).", "r²SCAN+rVV10 single point, 6 runs (8 atoms): from 9 s (48 k-points, light settings) to 25 s (192 k-points) on 4 vCPUs (AMD EPYC), summing to 84 s.", "r²SCAN+rVV10 relaxation (8 atoms, 80 k-points, 6 steps): 11 s on 16 vCPUs (AMD EPYC).", "r²SCAN+rVV10 single point with band energies (8 atoms, 96 k-points, bands at 127 k-points): 20 s on 16 vCPUs (AMD EPYC).", "r²SCAN+rVV10 single point with band energies (8 atoms, 96 k-points, bands at 21 k-points): 18 s on 4 vCPUs (AMD EPYC).", "r²SCAN+rVV10+SOC single point with band energies, 2 runs (8 atoms, 48 k-points): 16 s (bands at 14 k-points) and 16 s (with a search for the band edges over many further k-points) on 16 vCPUs (AMD EPYC).", "Together these used 24 vCPU-minutes."]}}